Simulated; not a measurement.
{"formula": "Ba2MnScTe5", "space_group": "Cmc2_1", "property": "relaxed structure and formation energy", "method": {"name": "r²SCAN+rVV10", "program": "dft"}, "notes": ["A learned potential took the relaxation's first steps, and DFT finished it. No distortion of lower symmetry was looked for, except any that an order of spins or orbitals brings, so the crystal may be unstable against one.", "The values with spin–orbit coupling rest on a further run, with no atom moved and the spins started along c. All the others leave it out.", "The hull is built from a list of measured and predicted phases of these elements, in the same method. Most of those were relaxed by a learned potential and then loosely by DFT, which in a few left the potential's cell as it was.", "In our tests the cohesive energies of 22 transition metals missed by 0.4 eV per atom on average, and a compound carries its elements' errors in proportion.", "The states at the Fermi level are averaged over about 0.1 eV.", "A label such as Ba1 counts that element's sites, in the structure's order.", "Our list of phases has no other structure of this formula, so none was compared.", "r²SCAN+rVV10 can give a metal moments that are too large, or that the real one lacks, and can choose the wrong order."], "structure": {"cell": {"a": 4.462, "b": 19.718, "c": 13.869}, "sites": [["Ba", "4a", 0, 0.1247, 0], ["Ba", "4a", 0, 0.1256, 0.3668], ["Mn", "4a", 0, 0.4377, 0.1038], ["Sc", "4a", 0, 0.2, 0.6982], ["Te", "4a", 0, 0.0439, 0.7067], ["Te", "4a", 0, 0.3065, 0.0505], ["Te", "4a", 0, 0.3016, 0.3355], ["Te", "4a", 0, 0.3442, 0.6837], ["Te", "4a", 0, 0.4993, 0.9369]], "relaxed_in": "r²SCAN+rVV10", "before_relaxation": {"source": "a calculated one from the Alexandria database", "space_group": "Cmc2_1", "cell": {"a": 4.486, "b": 20.01, "c": 14.02}, "sites": [["Ba", "4a", 0, 0.121, 0], ["Ba", "4a", 0, 0.1294, 0.3654], ["Mn", "4a", 0, 0.4343, 0.0985], ["Sc", "4a", 0, 0.1981, 0.6983], ["Te", "4a", 0, 0.0447, 0.6975], ["Te", "4a", 0, 0.3054, 0.051], ["Te", "4a", 0, 0.3046, 0.3349], ["Te", "4a", 0, 0.341, 0.6818], ["Te", "4a", 0, 0.4956, 0.9346]]}}, "values": {"formation_energy_eV_per_atom": -1.443, "energy_above_hull_meV_per_atom": 48, "cohesive_energy_eV_per_atom": 4.18, "band_gap_eV": 0.0, "states_at_fermi_level_per_eV_per_atom": 0.27, "unenhanced_sommerfeld_coefficient_mJ_per_K2_per_mol_of_atoms": 0.63, "density_g_per_cm3": 5.51, "volume_Å3_per_atom": 33.89, "magnetic_order": "ferromagnetic", "kind_of_order_is_decided_in_this_method": true, "net_moment_μB_per_formula_unit": 4.0, "formation_energy_with_spin_orbit_eV_per_atom": -1.441, "band_gap_with_spin_orbit_eV": 0.0, "states_at_fermi_level_with_spin_orbit_per_eV_per_atom": 0.27, "dimensions_of_bonding": 3, "is_polar": true, "nearest_neighbours_Å": {"Mn–Te": 2.61, "Sc–Te": 2.85, "Ba–Te": 3.43}, "neighbours": {"Ba1": "9 Te (7 at 3.44 to 3.65 and 2 at 4.37 to 4.39 Å)", "Ba2": "8 Te at 3.43 to 4.01 Å", "Mn": "4 Te (1 at 2.61, 2 at 2.67 and 1 at 2.69 Å) [MnTe₄ tetrahedron, angles 102 to 114°]", "Sc": "6 Te at 2.85 to 3.08 Å [ScTe₆ octahedron, angles 83 to 99°]", "Te1": "2 Mn at 2.67 Å (113° apart), 1 Sc at 3.08 Å and 3 Ba (1 at 4.01, 1 at 4.37 and 1 at 4.39 Å)", "Te2": "1 Mn at 2.69 Å, 2 Sc at 3.03 Å and 3 Ba (2 at 3.64 and 1 at 3.65 Å)", "Te3": "2 Sc at 2.93 Å (99° apart) and 3 Ba (1 at 3.50 and 2 at 3.51 Å)", "Te4": "1 Sc at 2.85 Å and 4 Ba (2 at 3.43 and 2 at 3.44 Å)", "Te5": "1 Mn at 2.61 Å and 4 Ba (2 at 3.44 and 2 at 3.46 Å)"}, "shortest_distances_of_other_pairs_Å": {"Mn–Sc": 3.75}, "lowest_mixture_of_other_formulas": [{"formula": "Ba2MnTe3", "space_group": "Pnma", "share_of_atoms": 0.467, "formation_energy_eV_per_atom": -1.617, "structure_is_from": "the Materials Project"}, {"formula": "BaSc2Te4", "space_group": "Pnma", "share_of_atoms": 0.389, "formation_energy_eV_per_atom": -1.666, "structure_is_from": "the Materials Project"}, {"formula": "MnTe2", "space_group": "P-3m1", "share_of_atoms": 0.1, "formation_energy_eV_per_atom": -0.41, "structure_is_by_analogy": true}, {"formula": "BaTe3", "space_group": "P-42_1m", "share_of_atoms": 0.044, "formation_energy_eV_per_atom": -1.085, "structure_is_from": "the Materials Project"}], "energy_above_that_mixture_meV_per_atom": 48}, "notes_on_the_results": {"notes": ["Through its 9 Te, Ba1 shares faces with 4 Ba and 1 Sc, edges with 2 Ba, 2 Mn and 2 Sc, and corners with 6 Ba, 3 Mn and 3 Sc. Through its 8 Te, Ba2 shares faces with 4 Ba, edges with 2 Ba, 2 Mn and 3 Sc, and corners with 4 Ba, 2 Mn and 3 Sc. Through its 4 Te, Mn shares edges with 4 Ba and 2 Sc, and corners with 5 Ba and 2 Mn (Mn–Te–Mn 113°). Through its 6 Te, Sc shares a face with 1 Ba, edges with 5 Ba, 2 Mn and 2 Sc, and corners with 6 Ba.", "The formation energy is relative to bcc Ba, antiferromagnetic δ-Mn (lower in r²SCAN+rVV10 than its usual form), hcp Sc (ferromagnetic in r²SCAN+rVV10, unlike the real metal; the moments lower that metal by about 40 meV per Sc atom) and trigonal Te.", "The MnTe₂ in the mixture lies 5 meV per atom below a measured form, which is in space group Pa-3 (COD 1011352).", "Its electrons could fill whole bands, but these overlap the next by at least 0.84 eV."], "on_the_method": {"known_error": "On compounds with a large volume per atom in our tests, it missed measured formation enthalpies by 0.06 eV per atom and volumes by 1.7% on average. Its competing phases and elements may have used any of our builds. Put on one zero, their energies agreed within 0.13 meV per atom in nine of ten, but about one magnetic run in fifty ended in another state."}}, "run_times": {"relaxation_and_ground_state": ["The learned potential PET-OMat, first guess at the structure, which DFT may not use (18 atoms): 9 s on 4 vCPUs (AMD EPYC).", "r²SCAN+rVV10 single point (18 atoms, 20 k-points, spin-polarised): 46 s on 4 vCPUs (AMD EPYC).", "r²SCAN+rVV10 single point, 13 runs (spin-polarised): from 30 s (18 atoms, 80 k-points, light settings) to 4.5 min (72 atoms, 40 k-points, light settings) on 16 vCPUs (AMD EPYC), summing to 18 min.", "r²SCAN+rVV10 relaxation (18 atoms, 80 k-points, spin-polarised, 6 steps): 84 s on 16 vCPUs (AMD EPYC).", "r²SCAN+rVV10 single point with band energies, 2 runs (18 atoms, 160 k-points, spin-polarised): 57 s (bands at 8 k-points) and 2.3 min (bands at 98 k-points) on 16 vCPUs (AMD EPYC).", "r²SCAN+rVV10 single point with density of states (18 atoms, 60 k-points, 480-point k-mesh for the density of states, spin-polarised): 79 s on 16 vCPUs (AMD EPYC).", "r²SCAN+rVV10+SOC single point with density of states (18 atoms, 60 k-points, 480-point k-mesh for the density of states): 3.4 min on 16 vCPUs (AMD EPYC).", "Together these used 7.3 vCPU-hours."]}}